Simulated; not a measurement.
{"formula": "Zn6Ga12Sn", "space_group": "R-3m", "property": "orbital make-up of the electronic states", "method": {"name": "r²SCAN, with Löwdin's projections of the states", "program": "our DFT code", "known_error": "In our tests on 61 crystals, our DFT code and VASP agreed within 0.05 eV on a centre and 1 point on a share nine times in ten, but another choice of orbitals often changes a share by 10 to 60% of itself, and typically moves a centre by 0.1 eV, or by 0.3 for an early metal's d and 0.7 for a metal's p."}, "notes": ["Our DFT code projects the states on free atoms' orbitals, made orthogonal by Löwdin's method, and our own script averages over energy, so counts and shares are approximate.", "A shell's centre is the mean energy of the middle 80% of its filled states, over all its element's atoms, and its marks are the means around their 10% and 90% points. Its count includes its share of the bonds, so a formally empty shell has one too.", "In our tests against measurement (in arXiv:1505.05245 and arXiv:2007.11150), r²SCAN put the d states of Zn and Cd 1.6 to 3.2 eV too high.", "Energies are from the Fermi level, and states are counted down to −17 eV. A shell may have gaps between its marks, so its centre is a mean and needn't be a level. Weight in a distant band can pull a mark far out, and the centre too.", "Densities of states are of both spins, and are converged to about 5%, except beside narrow peaks and in dips. Those at the Fermi level are averaged over about 0.1 eV, so beside a steep edge they take in its tail.", "The rest of the states lies in shells that aren't named, such as most elements' outer s, or in no orbital, as between the atoms. Most metals' empty p shells aren't projected on, so their neighbours' counts and shares take in part of that weight.", "These states are calculated without spin–orbit coupling, which would split Sn 5p.", "The remaining notes are on the crystal's structure and ground state.", "r²SCAN puts grey tin, the reference for Sn, about 0.1 eV per atom too far below white tin, the metal (against the real difference in Mehl et al., arXiv:2010.07168). So a metal's formation energy can be about 0.1 eV too high for each Sn atom, as our fit to measured intermetallics also finds, with a wide scatter. That changes its energy above the hull only where elemental Sn is a competing phase."], "structure": {"cell": {"a": 12.301, "c": 7.864}, "sites": [["Zn", "18h", 0.1197, 0.8803, 0.0715], ["Ga", "18f", 0.3812, 0, 0], ["Ga", "18h", 0.095, 0.905, 0.7426], ["Sn", "3b", 0, 0, 0.5]], "relaxed_in": "r²SCAN", "starting_structure": "a calculated one from the Alexandria database"}, "values": {"filled_shells": {"Zn 3d": {"electrons_per_atom": 9.9, "centre_eV": -7.8, "lower_mark_eV": -8.2, "upper_mark_eV": -7.4}, "Ga 4s": {"electrons_per_atom": 1.3, "centre_eV": -6.02, "lower_mark_eV": -10.0, "upper_mark_eV": -1.5}, "Ga 4p": {"electrons_per_atom": 2.3, "centre_eV": -3.93, "lower_mark_eV": -8.9, "upper_mark_eV": -0.6}, "Sn 5s": {"electrons_per_atom": 1.3, "centre_eV": -7.23, "lower_mark_eV": -10.2, "upper_mark_eV": -2.5}, "Sn 5p": {"electrons_per_atom": 2.5, "centre_eV": -3.15, "lower_mark_eV": -8.0, "upper_mark_eV": -0.6}}, "states_at_the_fermi_level_per_eV_per_atom": 0.35, "mean_states_per_eV_per_atom_in_ranges_from_the_fermi_level": {"−1.5 to 0 eV": 0.34, "−0.3 to 0 eV": 0.34, "0 to 0.3 eV": 0.34, "0 to 1.5 eV": 0.33}, "shares_at_the_fermi_level_percent": {"Ga 4p": 63, "Ga 4s": 16, "Sn 5p": 5, "Zn 3d": 1, "Sn 5s": 1, "the rest": 13}, "states_at_the_fermi_level_per_eV_per_atom_of_its_element": {"Zn 3d": 0.014, "Ga 4s": 0.091, "Ga 4p": 0.35, "Sn 5s": 0.066, "Sn 5p": 0.33}}, "ground_state": {"method": "r²SCAN", "program": "our DFT code", "energy_above_hull_meV_per_atom": 99, "magnetic_order": "none"}, "notes_on_the_results": {"notes": ["Within 1.5 eV of the Fermi level the density of states, per eV and atom and averaged over about 0.1 eV, is highest (0.39) at −0.50 eV. Within 1.5 eV of the Fermi level it is lowest (0.30) at +1.45 eV."]}, "run_times": {"this_property": ["Our DFT code, r²SCAN single point with density of states (19 atoms, 6×6×6 k-mesh, 11×11×11 k-mesh for the density of states): 1.8 min on 16 vCPUs (Intel Xeon)."]}}